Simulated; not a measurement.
{"formula": "PdTe2", "space_group": "P-3m1", "property": "relaxed structure and ground state", "method": {"name": "OFR2", "program": "VASP 6.6.1", "in_general": "The crystal is relaxed with density functional theory in VASP, a plane-wave PAW code, using OFR2, a meta-GGA functional that takes the density's Laplacian in place of the orbitals' kinetic energy, with spin. DFT starts from a learned potential's guess (PET-MAD or PET-OMat) where that lies near the starting structure, and from the starting structure too where the guess goes far. A few collinear magnetic orders are tried wherever a moment survives, and the relaxation keeps the starting symmetry unless such an order lowers it. All this is at 0 K, for perfectly ordered crystals, without zero-point energy, spin–orbit coupling, a Hubbard U or long-range dispersion forces. VASP gives the energies, forces and stresses, and our own optimiser moves the atoms and the cell, with the stress corrected for the finite cutoff. In our tests 14 of 17 magnets with up to four atoms gave a result, for 4 to 38 core-hours each, and most larger ones hadn't after three hours on 16 CPUs. Its stress missed its energy's slope by enough to move the volumes of elemental H, Mn and Fe by 4 to 5%, and its forces on Zr were noisy by up to 0.08 eV/Å. Two elements that it doesn't take here converged in it to energies that seem too low by over 0.1 eV per atom, and a compound could do the same.", "caveats": ["In our tests this functional took one or more elements, which it isn't run on, to energies that seem too low by over 0.1 eV per atom. A compound could do the same."]}, "structure": {"cell": {"a": 4.038, "c": 5.135}, "sites": [["Pd", "1a", 0, 0, 0], ["Te", "2d", "1/3", "2/3", 0.2661]], "relaxed_in": "OFR2", "starting_structure": "a measured one from the Crystallography Open Database", "before_relaxation": {"space_group": "P-3m1", "cell": {"a": 4.024, "c": 5.113}, "sites": [["Pd", "1a", 0, 0, 0], ["Te", "2d", "1/3", "2/3", 0.2663]]}}, "values": {"volume_Å3_per_atom": 24.17, "density_g_per_cm3": 8.28, "formation_energy_eV_per_atom": -0.363, "band_gap_eV": 0.0, "magnetic_order": "none"}, "measured": ["Measured at 113 K: a = 4.024 Å and c = 5.113 Å (Pell et al., Acta Crystallographica C, 1996; COD 2004955). The relaxed volume is 1.1% larger. In the measured cell, the relaxed fractional coordinates put every atom within 0.01 Å of its measured place."], "notes_on_the_results": {"notes": ["Relaxed PdTe₂: space group P-3m1, 3 atoms in the primitive cell, 24.17 Å³ per atom, 8.28 g/cm³", "Neighbours: Pd has 6 Te at 2.70 Å [PdTe₆ octahedron, angles 83 to 97°]. Te has 3 Pd at 2.70 Å.", "The strongest bonds, judged by their lengths, form layers, and the shortest contact between those is Te–Te at 3.35 Å.", "Formation energy: −0.363 eV per atom, from fcc Pd (space group Fm-3m, ferromagnetic in OFR2, unlike the real metal) and trigonal Te (space group P3_121).", "Magnetism: no moments. No lower state came from starting with parallel spins.", "Band gap (OFR2): none, so it is a metal. The density of states at the Fermi level, averaged over about 0.1 eV, is 0.49 per eV per atom."]}, "run_times": {"this_calculation": ["VASP, OFR2 single point, 3 runs (3 atoms, light settings): from 30 s (384 k-points) to 50 s (384 k-points, spin-polarised) on 4 vCPUs (AMD EPYC), summing to 1.9 min.", "The learned potential PET-OMat, finite-difference Hessian to precondition DFT's relaxation, 2 runs (3 atoms): 9 to 10 s each on 4 vCPUs.", "VASP, OFR2 relaxation (3 atoms, 288 k-points, 4 steps): 2.2 min on 4 vCPUs (AMD EPYC).", "VASP, OFR2 relaxation (3 atoms, 1,764 k-points, 4 steps): 2.1 min on 16 vCPUs (Intel Xeon).", "VASP, OFR2 single point with band energies (3 atoms, 800 k-points, bands at 208 k-points): 50 s on 16 vCPUs (Intel Xeon).", "Together these used 65 vCPU-minutes."]}}